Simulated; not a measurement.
{"formula": "PrNi2As2", "space_group": "I4/mmm", "property": "surface energy and work function", "of": {"face": "(1 0 1)", "termination": "As, with Ni at 0.44 Å beneath it as cut"}, "method": {"name": "r²SCAN on a slab", "program": "our DFT code", "known_error": "In our r²SCAN tests, work functions were 0.2 eV too low on average and up to 0.7 (37 faces of 16 crystals), and five elements' mean surface energies within 21% of measurement; compounds' are untested."}, "notes": ["The slab has no spin, so any moment that Ni would take up at the face is left out.", "The surface stress is rough: in our test on one face of a metal, it went from 0.8 to 1.9 N/m with the mesh and the thickness.", "The slab is bare and stoichiometric. A learned potential (PET-OMat) chose its cut and starting positions, from which r²SCAN relaxed it. A reconstruction may have been missed, and no other thickness was tried.", "The remaining notes are on the crystal's structure and ground state.", "A real form can lie above another if it is made at high pressure or temperature. DFT can also misrank two forms, as r²SCAN puts rutile above anatase, and hcp Co above bcc.", "Pr is calculated as trivalent, with its 4f electrons held in the core, so their moment and levels are left out. Its PAW file is pslibrary's, regenerated with an added f projector that was set by agreement with VASP."], "caution": "The crystal's structure or ground state is in some doubt; see the notes after the results.", "structure": {"cell": {"a": 4.099, "c": 10.04}, "sites": [["Pr", "2a", 0, 0, 0], ["Ni", "4d", 0, 0.5, 0.25], ["As", "4e", 0, 0, 0.365]], "relaxed_in": "r²SCAN", "starting_structure": "a calculated one from the Materials Project", "slab": {"atoms": 20, "thickness_A": 15.2, "surface_cell": {"a": 4.1, "b": 5.8, "gamma": 110.7}}}, "values": {"surface_energy_J_per_m2": 1.07, "work_function_eV": 4.7, "tensile_surface_stress_averaged_over_directions_N_per_m": 1.7, "outer_atoms_move_out_from_slab_middle_A": {"As": 0.03}}, "ground_state": {"method": "r²SCAN", "program": "our DFT code", "energy_above_hull_meV_per_atom": 22, "magnetic_order_without_4f_moments": "none"}, "notes_on_the_results": {"notes": ["The cut breaks 18.0 Pr–As (3.20 Å), 9.0 Ni–As (2.35 Å), 9.0 Ni–Ni (2.90 Å), 9.0 Pr–Ni (3.24 Å) and 4.5 As–As (2.71 Å) bonds per nm², for the two new faces together.", "The remaining notes are on the crystal's structure and ground state.", "The crystal lies 22 meV per atom above another structure of this formula, one from the Materials Project in space group P4/nmm."]}, "run_times": {"this_property": ["The learned potential PET-OMat, first guess at the structure, which DFT may not use (5 atoms): 9 s on 4 vCPUs (Intel Xeon).", "The learned potential PET-OMat, screening and relaxations of candidate slabs, 3 runs (at most 112 atoms): from 42 s (1 face) to 2.5 min (12 faces) on 16 vCPUs (AMD EPYC), summing to 3.9 min.", "Our DFT code, r²SCAN relaxation in a fixed cell, 4 runs (cell with vacuum): from 46 s to 2.0 min (both of those: 30 atoms, 45 k-points, 4 steps) on 16 vCPUs (Intel Xeon), summing to 5.7 min.", "Our DFT code, r²SCAN single point, 5 runs: from 55 s (20 atoms, 196 k-points, cell with vacuum) to 2.2 min (30 atoms, 98 k-points, cell with vacuum) on 16 vCPUs (Intel Xeon), summing to 7.2 min.", "Our DFT code, r²SCAN single point, 2 runs (5 atoms): 78 s (3,528 k-points) and 96 s (2,450 k-points) on 4 vCPUs (Intel Xeon).", "Together these used 4.7 vCPU-hours.", "These runs were for 4 cuts of its faces together."]}}